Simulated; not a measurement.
{"formula": "SmCrGe3", "space_group": "P6_3/mmc", "property": "magnetic ground state among collinear orders", "method": {"name": "r²SCAN", "program": "our DFT code", "known_error": "On metals of V to Ni other than oxides and halides in our tests, it told rightly whether a magnet has a net moment or is an antiferromagnet in 82 of 96, made strong magnets' net moments 14% too large on average, and gave moments to 13 of 22 that have no magnetic order. Its competing phases and elements may have used one too. Put on one zero, their energies agreed within 0.13 meV per atom in nine of ten, but about one magnetic run in fifty ended in another state."}, "notes": ["The moments are spins alone, and a site's is that within a sphere whose radius is about 0.4 of its atom's shortest bond.", "Sm is calculated as trivalent, with its 4f electrons held in the core, so their moment and levels are left out. Its PAW file is pslibrary's, regenerated with an added f projector that was set by agreement with VASP.", "r²SCAN puts the magnetic metals Cr, Fe and Co too low in energy beside many of their compounds, so one that has been made can seem unstable, most of all where that element is among its competing phases.", "r²SCAN can give a metal moments that are too large, or that the real one lacks, and can choose the wrong order."], "caution": "Some of these results are doubtful; see the notes after them.", "values": {"magnetic_order_without_4f_moments": "antiferromagnetic", "kind_of_order_is_decided_in_this_method": true, "net_moment_without_4f_moments_μB_per_formula_unit": 0.0, "site_moments_without_4f_moments_μB": {"Sm": [0.04, -0.04, 0.0], "Cr": [2.65, -2.65], "Ge": [0.06, -0.06, 0.0]}, "list_of_orders": [{"order": "the ground state's order (spins opposed in half of the Cr–Cr pairs at 2.88 Å and none at 6.09 Å)", "energy_meV_per_magnetic_atom": -32}, {"order": "parallel spins", "energy_meV_per_magnetic_atom": 0}, {"order": "spins opposed in half of the Cr–Cr pairs at 2.88 Å and 2/3 at 6.09 Å", "energy_meV_per_magnetic_atom": 32}, {"order": "spins opposed in all of the Cr–Cr pairs at 2.88 Å and none at 6.09 Å", "energy_meV_per_magnetic_atom": 58}]}, "structure": {"cell": {"a": 6.114, "c": 5.832}, "sites": [["Sm", "2c", "1/3", "2/3", 0.25], ["Cr", "2a", 0, 0, 0], ["Ge", "6h", 0.8045, 0.609, 0.25]], "relaxed_in": "r²SCAN", "starting_structure": "a calculated one from the Materials Project"}, "ground_state": {"method": "r²SCAN", "program": "our DFT code", "energy_above_hull_meV_per_atom": 60}, "notes_on_the_results": {"notes": ["By their coarse meshes of k-points, the list's energies can be several meV off.", "Spins are opposed in half of the Cr–Cr pairs at 2.92 Å. The spins form (001) layers 2.9 Å apart, two up and two down.", "This is the lowest state found from seven collinear starts. The list's distances and energies, per Cr, are from rougher runs with fewer k-points, on the structure relaxed from parallel spins. With the two compared states relaxed and with the full k-points, this state lies 45 meV per Cr below parallel spins. The list leaves out further states, from +59 up."]}}